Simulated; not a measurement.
{"formula": "V10Fe", "space_group": "C2/m", "property": "magnetic moments under pressure", "method": {"name": "r²SCAN, from cells of slightly less and more volume with the shape and atoms relaxed, at 0 K", "program": "dft", "known_error": "In our tests of r²SCAN on three strongly magnetic metals, the net moment's fall with pressure was within 12% of the measured one in two of them, but three times too small in YFe₂, and in 29 crystals whose d ln m/d ln V was 1 or more, another meta-GGA found no magnetic order in half, and typically differed by a factor of two in the rest."}, "notes": ["The remaining notes are on the crystal's structure and ground state.", "r²SCAN puts the magnetic metals Cr, Fe and Co too low in energy beside many of their compounds, so one that has been made can seem unstable, most of all where that element is among its competing phases.", "r²SCAN can give a metal moments that are too large, or that the real one lacks, and can choose the wrong order."], "structure": {"cell": {"a": 12.139, "b": 4.232, "c": 6.399, "beta": 119.4}, "sites": [["V", "4i", 0.0898, 0, 0.4466], ["V", "4i", 0.1821, 0, 0.9106], ["V", "4i", 0.2764, 0, 0.3684], ["V", "4i", 0.3662, 0, 0.8222], ["V", "4i", 0.4528, 0, 0.275], ["Fe", "2a", 0, 0, 0]], "relaxed_in": "r²SCAN", "starting_structure": "a guess, made by putting other elements into another crystal's structure, and relaxing or resizing it with learned potentials"}, "values": {"log_moment_slope_with_log_volume": 11.8, "hydrostatic_bulk_modulus_GPa": 148}, "ground_state": {"method": "r²SCAN", "program": "dft", "energy_above_hull_meV_per_atom": 5, "magnetic_order": "ferrimagnetic"}, "notes_on_the_results": {"notes": ["With 2% less and more volume (steps of 0.02 in ln V), and the shape and atoms relaxed, in the same magnetic order, the pressure changes by +3.09 and −2.82 GPa, which is a bulk modulus of 148 GPa. Each 1% of volume changes a by 0.50%, b by 0.18% and c by 0.42%, and the angles too.", "The integral of the spin density's size, which is 0.60 μB per atom, changes by −25.31% when squeezed and by +21.98% when stretched, so d ln m/d ln V is 11.82. The net moment changes by −0.186 and +0.153 μB per formula unit."]}, "run_times": {"this_property": ["r²SCAN relaxation in a fixed cell, 9 runs (11 atoms, 640 k-points, spin-polarised): from 49 s (2 steps) to 1.7 min (4 steps) on 16 vCPUs (AMD EPYC), summing to 11 min."]}}